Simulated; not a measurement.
{"formula": "Sr2Ca6La", "space_group": "P-6m2", "property": "relaxed structure and formation energy", "method": {"name": "r²SCAN", "program": "dft", "known_error": "On alloys and other crystals with few anions or none in our tests, it missed measured formation enthalpies by 0.05 eV per atom and volumes by 1.5% on average. Its competing phases and elements may have used any of our builds. Put on one zero, their energies agreed within 0.13 meV per atom in nine of ten, but about one magnetic run in fifty ended in another state."}, "notes": ["A learned potential took the relaxation's first steps, and DFT finished it. No distortion of lower symmetry was looked for, except any that an order of spins or orbitals brings, so the crystal may be unstable against one.", "The hull is built from a list of measured and predicted phases of these elements, in the same method. Most of those were relaxed by a learned potential and then loosely by DFT, which in a few left the potential's cell as it was.", "The states at the Fermi level are averaged over about 0.1 eV.", "A label such as Ca1 counts that element's sites, in the structure's order.", "Our list of phases has no other structure of this formula, so none was compared.", "r²SCAN can give a metal moments that are too large, or that the real one lacks, and can choose the wrong order."], "caution": "Some of these results are doubtful; see the notes after them.", "values": {"formation_energy_eV_per_atom": 0.05, "energy_above_hull_meV_per_atom": 54, "cohesive_energy_eV_per_atom": 2.17, "band_gap_eV": 0.0, "states_at_fermi_level_per_eV_per_atom": 0.67, "unenhanced_sommerfeld_coefficient_mJ_per_K2_per_mol_of_atoms": 1.59, "density_g_per_cm3": 2.24, "volume_Å3_per_atom": 45.76, "magnetic_order": "antiferromagnetic", "kind_of_order_is_decided_in_this_method": true, "net_moment_μB_per_formula_unit": 0.0, "dimensions_of_bonding": 3, "is_polar": false, "nearest_neighbours_Å": {"Ca–Ca": 3.72, "Ca–La": 3.9, "Sr–Sr": 3.98}, "neighbours": {"Sr": "6 Sr at 3.98 Å and 6 Ca (3 at 4.07 and 3 at 4.12 Å) [anticuboctahedron]", "Ca1": "3 La at 3.90 Å and 9 Ca (3 at 3.96 and 6 at 3.98 Å) [anticuboctahedron]", "Ca2": "9 Ca (3 at 3.96 and 6 at 3.98 Å) and 3 Sr at 4.12 Å [anticuboctahedron]", "Ca3": "7 Ca (1 at 3.72 and 6 at 3.98 Å) and 3 Sr at 4.07 Å", "La": "6 Ca at 3.90 Å and 6 La at 3.98 Å [anticuboctahedron]"}, "lowest_mixture_of_other_formulas": [{"formula": "Ca", "share_of_atoms": 0.556}, {"formula": "Sr2Ca", "space_group": "P-3m1", "share_of_atoms": 0.333, "formation_energy_eV_per_atom": -0.01, "structure_is_from": "our own calculations"}, {"formula": "La", "share_of_atoms": 0.111}], "energy_above_that_mixture_meV_per_atom": 54}, "structure": {"cell": {"a": 3.981, "c": 30.014}, "sites": [["Sr", "2g", 0, 0, 0.326], ["Ca", "2g", 0, 0, 0.1049], ["Ca", "2h", "1/3", "2/3", 0.2123], ["Ca", "2h", "1/3", "2/3", 0.4381], ["La", "1c", "1/3", "2/3", 0]], "relaxed_in": "r²SCAN", "before_relaxation": {"source": "a calculated one from the Alexandria database", "space_group": "P-6m2", "cell": {"a": 3.928, "c": 29.751}, "sites": [["Sr", "2g", 0, 0, 0.3259], ["Ca", "2g", 0, 0, 0.1042], ["Ca", "2h", "1/3", "2/3", 0.2119], ["Ca", "2h", "1/3", "2/3", 0.4388], ["La", "1c", "1/3", "2/3", 0]]}}, "notes_on_the_results": {"notes": ["The formation energy is relative to fcc Sr (ferromagnetic in r²SCAN, unlike the real metal; the moments lower that metal by about 8 meV per Sr atom), fcc Ca and double hcp La.", "In its magnetic order, a distortion shifts atoms by up to 0.08 Å, which is averaged out in the structure that is given."]}, "run_times": {"relaxation_and_ground_state": ["The learned potential PET-MAD, first guess at the structure, which DFT may not use (9 atoms): 12 s on 4 vCPUs (AMD EPYC).", "r²SCAN single point, 3 runs (9 atoms): from 18 s (200 k-points, light settings) to 1.7 min (200 k-points, spin-polarised, light settings) on 4 vCPUs (AMD EPYC), summing to 2.8 min.", "r²SCAN single point, 8 runs (spin-polarised, light settings): from 28 s (9 atoms, 288 k-points) to 4.4 min (36 atoms, 72 k-points) on 16 vCPUs (AMD EPYC), summing to 16 min.", "r²SCAN relaxation, 8 runs (spin-polarised): from 94 s (9 atoms, 294 k-points, 3 steps) to 52 min (36 atoms, 147 k-points, 6 steps) on 16 vCPUs (AMD EPYC), summing to 1.9 h.", "r²SCAN relaxation, 2 runs (18 atoms, spin-polarised): 19 min (147 k-points, 2 steps) and 25 min (100 k-points, 5 steps) on 16 vCPUs (AMD EPYC).", "r²SCAN single point (18 atoms, 147 k-points, spin-polarised): 14 min on 16 vCPUs (AMD EPYC).", "r²SCAN single point with band energies (36 atoms, 147 k-points, bands at 45 k-points, spin-polarised): 17 min on 16 vCPUs (AMD EPYC).", "Together these used 55 vCPU-hours."]}}